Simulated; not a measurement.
{"material": "monolayer Bi₂Se₃ on TiSe₂", "family": "contacts to monolayer semiconductors", "design": {"channel": "Bi2Se3", "contact": "TiSe2", "face": null}, "system": "monolayer Bi₂Se₃ on TiSe₂", "channel": "Bi₂Se₃", "contact": "TiSe₂", "contact_structure": "1T", "contact_face": "(0001)", "method": "One unstrained sheet on a slab of the contact, relaxed in r²SCAN+rVV10 by our DFT code, with 0.1 eV of Gaussian smearing, from a structure that the learned potential PET-MAD had chosen and relaxed. The Fermi level and the electrostatic potential are from r²SCAN+rVV10 single points in our DFT code. The work of separation is from r²SCAN+rVV10 single points on the whole and its two parts, in our DFT code. The free sheet's HSE06 band edges, from our DFT code, with spin–orbit shifts from HSE06 runs with and without the coupling in our DFT code, are placed by the electrostatic potential at the sheet's innermost atoms. The values are the cells' weighted mean. The check against measurements used spin–orbit shifts from r²SCAN+rVV10 in VASP, and wasn't repeated with the shifts that are used here.", "check_against_measurements": {"summary": "Against published spectra of 18 monolayers on clean conductors (such as those of Bruix et al.), hole barriers were 0.20 eV off (root mean square, and 0.64 at worst), and the change from one channel to another 0.13 eV off, while three monolayer transistors' electron barriers (Xing et al. and Liu et al.) were 0.16 to 0.63 eV under the calculated ones. The change from one contact to another is much less sure: in those spectra it was 0.23 eV off, no better than predicting no change (0.20), and in devices, mostly of thicker flakes that were calculated as one sheet, it was 0.34 eV off against 0.42, a gain that rests on one laboratory's series, with only 5 of 14 large calculated changes measured at half their size or more. One more measured contact gave no result, as its relaxation didn't settle. A later comparison, with one spectrum each of MoSSe, WSSe, PtTe₂, phosphorene, arsenene and PbI₂ (such as that of Sakano et al.), was worse: their hole barriers were 0.38 eV off (0.73 for phosphorene), and a change of channel 0.41 eV, against 0.73 for predicting none. Beyond those, only the dichalcogenides of Mo and W, PtSe₂, InSe and GaSe were compared. The other properties, the metallic compounds and most of the other contacts weren't.", "properties": {"electron barrier": {"bar": "missed, with an error of 0.23 eV in a change of contact in spectra, against 0.20 for predicting no change, though it met the bar in devices and, over all the spectra, for a change of channel", "least_change_taken_as_resolved": "0.45 eV"}, "hole barrier": {"bar": "missed, with an error of 0.23 eV in a change of contact in spectra, against 0.20 for predicting no change, though it met the bar in devices and, over all the spectra, for a change of channel", "least_change_taken_as_resolved": "0.45 eV"}}, "failed": {"a barrier's change between two contacts, against spectra": "an error in a change of 0.23 eV, against a bar of 0.40 and 0.20 for predicting no change, though it beat that against devices"}}, "limits": "This is an ideal, clean and static contact to an undoped sheet, unlike a metal that is evaporated straight onto one. The free sheet's edges are moved rigidly, which leaves out the contact's screening of the gap and the mixing of their states. Barriers read from transistors can be far lower. Only pure Fe, Co and Ni have spin, and no charge density wave is looked for, though a contact's free top layer can relax into one. The sheet can shift one thin slab's work function by up to about 0.3 eV.", "caution": "Some of these results are doubtful; see the notes after them.", "definitions": "The electron barrier is the sheet's conduction edge less the Fermi level, and the hole barrier the Fermi level less its valence edge. The spacing is between the two facing planes of atoms. The work of separation parts the two without letting either relax.", "free_sheet": {"structure": "quintuple layer", "lattice_A": [4.129, 4.129], "ionisation_energy_eV": 6.283, "electron_affinity_eV": 5.511}, "values": {"electron_barrier_eV": -0.106, "hole_barrier_eV": 0.878, "work_function_of_slab_underside_eV": 5.522, "vacuum_level_change_on_adding_sheet_eV": -0.101, "rigid_work_of_separation_J_per_m2": 0.249, "spacing_between_outer_planes_A": 3.327}, "cells": [{"contact_thickness": "2 layers", "contact_strains": [0.009, 0.009], "area_A2": 44.3, "weight": 0.773, "values": {"electron_barrier_eV": -0.078, "hole_barrier_eV": 0.85, "work_function_of_slab_underside_eV": 5.555, "vacuum_level_change_on_adding_sheet_eV": -0.103, "rigid_work_of_separation_J_per_m2": 0.246, "spacing_between_outer_planes_A": 3.326}, "largest_force_eV_per_A": 0.031, "structure_from_learned_potential": {"cell_A": [[0.0, 7.152, 0.0], [-6.194, -3.576, 0.0], [0.0, 0.0, 33.442]], "symbols": ["Bi", "Bi", "Se", "Se", "Se", "Bi", "Bi", "Se", "Se", "Se", "Bi", "Bi", "Se", "Se", "Se", "Se", "Se", "Se", "Se", "Ti", "Ti", "Ti", "Ti", "Se", "Se", "Se", "Se", "Se", "Se", "Se", "Se", "Ti", "Ti", "Ti", "Ti", "Se", "Se", "Se", "Se"], "positions_A": [[-4.914, -0.248, 24.887], [-2.848, 0.95, 20.992], [-4.91, 2.141, 22.935], [-4.894, -0.244, 19.43], [-2.844, 0.947, 26.442], [-0.783, -0.248, 24.887], [1.29, 0.947, 20.987], [-0.776, 2.14, 22.934], [-0.794, -0.246, 19.442], [1.284, 0.947, 26.442], [-2.848, 3.328, 24.887], [-0.781, 4.519, 20.988], [-2.845, 5.713, 22.932], [-2.837, 3.336, 19.422], [-0.779, 4.523, 26.442], [-0.0, 3.582, 16.105], [-3.09, 1.785, 16.111], [0.018, 0.006, 16.09], [-3.089, -1.783, 16.118], [-1.024, 1.78, 14.597], [-4.119, -0.014, 14.594], [-1.024, 5.356, 14.596], [-4.106, 3.566, 14.593], [-5.154, -1.785, 13.084], [-2.06, 0.002, 13.083], [-5.155, 1.79, 13.086], [-2.058, 3.579, 13.078], [0.0, 3.576, 10.023], [-3.097, 1.788, 10.023], [0.0, 0.0, 10.023], [-3.097, -1.788, 10.023], [-1.032, 1.788, 8.509], [-4.13, 0.0, 8.509], [-1.032, 5.364, 8.509], [-4.13, 3.576, 8.509], [-5.162, -1.788, 7.0], [-2.065, 0.0, 7.0], [-5.162, 1.788, 7.0], [-2.065, 3.576, 7.0]]}, "structure_after_dft": {"cell_A": [[0.0, 7.152, 0.0], [-6.194, -3.576, 0.0], [0.0, 0.0, 33.442]], "symbols": ["Bi", "Bi", "Se", "Se", "Se", "Bi", "Bi", "Se", "Se", "Se", "Bi", "Bi", "Se", "Se", "Se", "Se", "Se", "Se", "Se", "Ti", "Ti", "Ti", "Ti", "Se", "Se", "Se", "Se", "Se", "Se", "Se", "Se", "Ti", "Ti", "Ti", "Ti", "Se", "Se", "Se", "Se"], "positions_A": [[-4.91, -0.243, 24.873], [-2.848, 0.947, 20.999], [-4.914, 2.143, 22.938], [-4.897, -0.244, 19.43], [-2.845, 0.948, 26.431], [-0.777, -0.244, 24.873], [1.29, 0.95, 20.987], [-0.774, 2.138, 22.935], [-0.799, -0.249, 19.443], [1.284, 0.946, 26.429], [-2.844, 3.328, 24.873], [-0.784, 4.519, 20.992], [-2.847, 5.712, 22.928], [-2.841, 3.332, 19.424], [-0.78, 4.523, 26.43], [-0.006, 3.575, 16.105], [-3.088, 1.777, 16.112], [0.02, 0.003, 16.089], [-3.087, -1.786, 16.121], [-1.024, 1.795, 14.591], [-4.114, -0.004, 14.595], [-1.028, 5.362, 14.596], [-4.126, 3.57, 14.594], [-5.152, -1.789, 13.085], [-2.064, -0.002, 13.084], [-5.152, 1.788, 13.087], [-2.054, 3.577, 13.082], [0.0, 3.576, 10.029], [-3.097, 1.788, 10.029], [0.0, 0.0, 10.029], [-3.097, -1.788, 10.029], [-1.032, 1.788, 8.522], [-4.13, 0.0, 8.522], [-1.032, 5.364, 8.522], [-4.13, 3.576, 8.522], [-5.162, -1.788, 7.005], [-2.065, 0.0, 7.005], [-5.162, 1.788, 7.005], [-2.065, 3.576, 7.005]]}}, {"contact_thickness": "2 layers", "contact_strains": [-0.0306, -0.0306], "area_A2": 132.91, "weight": 0.227, "values": {"electron_barrier_eV": -0.201, "hole_barrier_eV": 0.972, "work_function_of_slab_underside_eV": 5.41, "vacuum_level_change_on_adding_sheet_eV": -0.093, "rigid_work_of_separation_J_per_m2": 0.259, "spacing_between_outer_planes_A": 3.329}, "largest_force_eV_per_A": 0.035, "structure_from_learned_potential": {"cell_A": [[12.388, 0.0, 0.0], [-6.194, 10.729, 0.0], [0.0, 0.0, 33.765]], "symbols": ["Bi", "Bi", "Se", "Se", "Se", "Bi", "Bi", "Se", "Se", "Se", "Bi", "Bi", "Se", "Se", "Se", "Bi", "Bi", "Se", "Se", "Se", "Bi", "Bi", "Se", "Se", "Se", "Bi", "Bi", "Se", "Se", "Se", "Bi", "Bi", "Se", "Se", "Se", "Bi", "Bi", "Se", "Se", "Se", "Bi", "Bi", "Se", "Se", "Se", "Se", "Se", "Se", "Se", "Se", "Se", "Se", "Se", "Se", "Se", "Se", "Se", "Se", "Ti", "Ti", "Ti", "Ti", "Ti", "Ti", "Ti", "Ti", "Ti", "Ti", "Ti", "Ti", "Ti", "Se", "Se", "Se", "Se", "Se", "Se", "Se", "Se", "Se", "Se", "Se", "Se", "Se", "Se", "Se", "Se", "Se", "Se", "Se", "Se", "Se", "Se", "Se", "Se", "Se", "Se", "Ti", "Ti", "Ti", "Ti", "Ti", "Ti", "Ti", "Ti", "Ti", "Ti", "Ti", "Ti", "Ti", "Se", "Se", "Se", "Se", "Se", "Se", "Se", "Se", "Se", "Se", "Se", "Se", "Se"], "positions_A": [[5.229, 4.111, 25.209], [7.309, 5.309, 21.322], [5.238, 6.512, 23.255], [5.272, 4.116, 19.763], [7.295, 5.31, 26.764], [3.163, 7.688, 25.209], [5.232, 8.886, 21.309], [3.165, 10.077, 23.254], [3.182, 7.704, 19.741], [5.234, 8.883, 26.763], [1.097, 11.262, 25.211], [3.173, 12.466, 21.316], [1.098, 13.654, 23.26], [1.12, 11.255, 19.753], [3.164, 12.46, 26.765], [9.357, 4.112, 25.214], [11.426, 5.317, 21.319], [9.371, 6.501, 23.266], [9.371, 4.127, 19.749], [11.425, 5.303, 26.764], [7.291, 7.69, 25.211], [9.359, 8.875, 21.321], [7.3, 10.084, 23.251], [7.292, 7.688, 19.752], [9.366, 8.884, 26.761], [5.225, 11.266, 25.21], [7.294, 12.472, 21.317], [5.23, 13.649, 23.258], [5.219, 11.288, 19.756], [7.297, 12.456, 26.761], [13.488, 4.113, 25.208], [15.568, 5.319, 21.308], [13.504, 6.494, 23.254], [13.502, 4.151, 19.762], [15.552, 5.306, 26.762], [11.422, 7.686, 25.21], [13.496, 8.883, 21.309], [11.433, 10.071, 23.253], [11.425, 7.684, 19.751], [13.491, 8.883, 26.764], [9.356, 11.265, 25.206], [11.442, 12.457, 21.318], [9.366, 13.656, 23.247], [9.359, 11.258, 19.782], [11.424, 12.464, 26.762], [0.028, 0.007, 16.406], [3.338, 0.838, 16.357], [0.965, 3.278, 16.391], [-1.42, 5.77, 16.454], [-3.794, 8.273, 16.43], [6.652, 1.662, 16.419], [4.274, 4.116, 16.4], [1.906, 6.588, 16.442], [-0.478, 9.094, 16.43], [10.014, 2.472, 16.446], [7.619, 4.955, 16.456], [5.249, 7.431, 16.451], [2.863, 9.91, 16.453], [1.44, 1.354, 14.792], [4.78, 2.19, 14.808], [2.381, 4.665, 14.836], [0.007, 7.144, 14.888], [-2.365, 9.614, 14.83], [8.119, 3.011, 14.887], [5.725, 5.482, 14.878], [3.343, 7.959, 14.893], [0.975, 10.443, 14.875], [-0.945, 3.836, 14.869], [-3.325, 6.311, 14.898], [6.682, 8.774, 14.869], [10.5, 0.526, 14.876], [-0.497, 1.929, 13.279], [2.863, 2.764, 13.25], [0.466, 5.236, 13.296], [-1.897, 7.683, 13.301], [-4.286, 10.156, 13.264], [6.218, 3.596, 13.288], [3.821, 6.068, 13.301], [1.437, 8.526, 13.315], [5.264, 0.268, 13.271], [9.527, 4.408, 13.313], [7.159, 6.872, 13.31], [4.763, 9.348, 13.31], [8.582, 1.106, 13.309], [0.0, 0.0, 10.131], [3.335, 0.825, 10.131], [0.953, 3.301, 10.131], [-1.429, 5.777, 10.131], [-3.812, 8.253, 10.131], [6.671, 1.651, 10.131], [4.288, 4.126, 10.131], [1.906, 6.602, 10.131], [-0.476, 9.078, 10.131], [10.006, 2.476, 10.131], [7.624, 4.952, 10.131], [5.241, 7.428, 10.131], [2.859, 9.903, 10.131], [1.429, 1.376, 8.564], [4.765, 2.201, 8.564], [2.382, 4.677, 8.564], [0.0, 7.152, 8.564], [-2.382, 9.628, 8.564], [8.1, 3.026, 8.564], [5.718, 5.502, 8.564], [3.335, 7.978, 8.564], [0.953, 10.454, 8.564], [-0.953, 3.851, 8.564], [-3.335, 6.327, 8.564], [6.671, 8.803, 8.564], [10.482, 0.55, 8.564], [-0.476, 1.926, 7.0], [2.859, 2.751, 7.0], [0.476, 5.227, 7.0], [-1.906, 7.703, 7.0], [-4.288, 10.178, 7.0], [6.194, 3.576, 7.0], [3.812, 6.052, 7.0], [1.429, 8.528, 7.0], [5.241, 0.275, 7.0], [9.53, 4.402, 7.0], [7.147, 6.877, 7.0], [4.765, 9.353, 7.0], [8.577, 1.1, 7.0]]}, "structure_after_dft": {"cell_A": [[12.388, 0.0, 0.0], [-6.194, 10.729, 0.0], [0.0, 0.0, 33.765]], "symbols": ["Bi", "Bi", "Se", "Se", "Se", "Bi", "Bi", "Se", "Se", "Se", "Bi", "Bi", "Se", "Se", "Se", "Bi", "Bi", "Se", "Se", "Se", "Bi", "Bi", "Se", "Se", "Se", "Bi", "Bi", "Se", "Se", "Se", "Bi", "Bi", "Se", "Se", "Se", "Bi", "Bi", "Se", "Se", "Se", "Bi", "Bi", "Se", "Se", "Se", "Se", "Se", "Se", "Se", "Se", "Se", "Se", "Se", "Se", "Se", "Se", "Se", "Se", "Ti", "Ti", "Ti", "Ti", "Ti", "Ti", "Ti", "Ti", "Ti", "Ti", "Ti", "Ti", "Ti", "Se", "Se", "Se", "Se", "Se", "Se", "Se", "Se", "Se", "Se", "Se", "Se", "Se", "Se", "Se", "Se", "Se", "Se", "Se", "Se", "Se", "Se", "Se", "Se", "Se", "Se", "Ti", "Ti", "Ti", "Ti", "Ti", "Ti", "Ti", "Ti", "Ti", "Ti", "Ti", "Ti", "Ti", "Se", "Se", "Se", "Se", "Se", "Se", "Se", "Se", "Se", "Se", "Se", "Se", "Se"], "positions_A": [[5.235, 4.117, 25.178], [7.306, 5.308, 21.292], [5.24, 6.51, 23.234], [5.259, 4.111, 19.74], [7.296, 5.311, 26.738], [3.17, 7.693, 25.177], [5.23, 8.886, 21.286], [3.164, 10.078, 23.229], [3.177, 7.699, 19.718], [5.234, 8.884, 26.736], [1.105, 11.267, 25.179], [3.169, 12.465, 21.289], [1.1, 13.655, 23.24], [1.11, 11.256, 19.73], [3.168, 12.458, 26.738], [9.363, 4.116, 25.184], [11.425, 5.315, 21.292], [9.368, 6.498, 23.247], [9.367, 4.123, 19.722], [11.43, 5.306, 26.737], [7.298, 7.693, 25.181], [9.357, 8.875, 21.3], [7.298, 10.082, 23.232], [7.289, 7.688, 19.729], [9.368, 8.887, 26.735], [5.232, 11.269, 25.179], [7.293, 12.468, 21.305], [5.227, 13.651, 23.238], [5.221, 11.285, 19.735], [7.299, 12.458, 26.732], [13.493, 4.118, 25.177], [15.566, 5.318, 21.288], [13.501, 6.495, 23.232], [13.5, 4.138, 19.742], [15.554, 5.309, 26.733], [11.429, 7.691, 25.181], [13.494, 8.881, 21.282], [11.431, 10.069, 23.231], [11.419, 7.685, 19.727], [13.495, 8.885, 26.736], [9.363, 11.268, 25.176], [11.438, 12.456, 21.303], [9.366, 13.656, 23.228], [9.355, 11.259, 19.76], [11.427, 12.464, 26.733], [0.025, -0.0, 16.388], [3.338, 0.834, 16.345], [0.961, 3.276, 16.372], [-1.422, 5.767, 16.431], [-3.795, 8.268, 16.408], [6.652, 1.66, 16.398], [4.272, 4.114, 16.379], [1.904, 6.584, 16.42], [-0.478, 9.092, 16.409], [10.012, 2.466, 16.424], [7.616, 4.952, 16.432], [5.247, 7.425, 16.426], [2.862, 9.905, 16.431], [1.439, 1.368, 14.78], [4.773, 2.204, 14.791], [2.378, 4.677, 14.816], [0.005, 7.16, 14.86], [-2.368, 9.631, 14.811], [8.114, 3.025, 14.86], [5.72, 5.495, 14.849], [3.341, 7.974, 14.863], [0.97, 10.46, 14.848], [-0.946, 3.849, 14.844], [-3.327, 6.325, 14.868], [6.682, 8.79, 14.842], [10.5, 0.541, 14.849], [-0.495, 1.924, 13.262], [2.859, 2.758, 13.234], [0.464, 5.232, 13.276], [-1.901, 7.684, 13.283], [-4.288, 10.156, 13.249], [6.212, 3.589, 13.269], [3.816, 6.062, 13.28], [1.434, 8.524, 13.294], [5.259, 0.267, 13.254], [9.526, 4.403, 13.293], [7.155, 6.869, 13.289], [4.761, 9.344, 13.289], [8.581, 1.102, 13.288], [0.0, 0.0, 10.18], [3.335, 0.825, 10.18], [0.953, 3.301, 10.18], [-1.429, 5.777, 10.18], [-3.812, 8.253, 10.18], [6.671, 1.651, 10.18], [4.288, 4.126, 10.18], [1.906, 6.602, 10.18], [-0.476, 9.078, 10.18], [10.006, 2.476, 10.18], [7.624, 4.952, 10.18], [5.241, 7.428, 10.18], [2.859, 9.903, 10.18], [1.429, 1.376, 8.619], [4.765, 2.201, 8.619], [2.382, 4.677, 8.619], [0.0, 7.152, 8.619], [-2.382, 9.628, 8.619], [8.1, 3.026, 8.619], [5.718, 5.502, 8.619], [3.335, 7.978, 8.619], [0.953, 10.454, 8.619], [-0.953, 3.851, 8.619], [-3.335, 6.327, 8.619], [6.671, 8.803, 8.619], [10.482, 0.55, 8.619], [-0.476, 1.926, 7.049], [2.859, 2.751, 7.049], [0.476, 5.227, 7.049], [-1.906, 7.703, 7.049], [-4.288, 10.178, 7.049], [6.194, 3.576, 7.049], [3.812, 6.052, 7.049], [1.429, 8.528, 7.049], [5.241, 0.275, 7.049], [9.53, 4.402, 7.049], [7.147, 6.877, 7.049], [4.765, 9.353, 7.049], [8.577, 1.1, 7.049]]}}], "notes_on_the_results": {"notes": ["a negative electron barrier means that there is none, and its size is overstated, by up to 0.51 eV, since in the slab's own method, which has no spin–orbit coupling, that band begins to fill so much later"]}, "run_times": ["starting structure from the learned potential PET-MAD, 2 runs (39 to 123 atoms): 26 to 62 s each on 16 vCPUs (AMD EPYC).", "r²SCAN+rVV10 relaxation in our DFT code (39 atoms): 140 s on 16 vCPUs (AMD EPYC).", "r²SCAN+rVV10 single point in our DFT code (39 atoms): 120 s on 16 vCPUs (AMD EPYC).", "r²SCAN+rVV10 single points on the whole and its two parts in our DFT code (39 atoms): 82 s on 16 vCPUs (AMD EPYC).", "r²SCAN+rVV10 relaxation in our DFT code (123 atoms): 1,572 s on 60 vCPUs (AMD EPYC).", "r²SCAN+rVV10 single point in our DFT code (123 atoms): 285 s on 60 vCPUs (AMD EPYC).", "r²SCAN+rVV10 single points on the whole and its two parts in our DFT code (123 atoms): 385 s on 60 vCPUs (AMD EPYC).", "HSE06 run on the free sheet of Bi₂Se₃ for its spin–orbit shifts, without the coupling, started from r²SCAN, in our DFT code (5 atoms): 58 s on 16 vCPUs (Intel Xeon).", "HSE06 run on the free sheet of Bi₂Se₃ for its spin–orbit shifts, with the coupling, started from r²SCAN, in our DFT code (5 atoms): 725 s on 16 vCPUs (Intel Xeon)."]}